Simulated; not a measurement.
{"formula": "As2Se3", "space_group": "C2/m", "property": "point defect", "of": {"defect": "Cr on As's site", "site": ["As", "4i", 0.2955, 0, 0.8623]}, "method": {"name": "r²SCAN+rVV10 supercell at one k-point, searched from several starting structures in PBEsol, corrected for its size, and set against HSE06's band edges, with the energies of the states that are stable or nearly so from a larger supercell of 100 atoms", "program": "VASP 6.6.1, with our DFT code for the band edges and the permittivity, and pydefect 0.10.1 for the correction", "known_error": "Twenty-nine levels of Ti to Cu, nearly all in tetrahedral semiconductors, were 0.2 eV from measured ones on average, but both in gaps of over 3.5 eV were 0.8 too high; formation energies were 0.5 eV off for Schottky and Frenkel pairs, nearly all in halides, and a like calculation of neutral oxygen vacancies was 0.8 eV off; those tests had no larger supercell."}, "notes": ["Where Cr has a partly filled d or f shell, its levels are less sure, since r²SCAN misplaces such a shell.", "The remaining notes are on the crystal's structure and ground state.", "The measured crystal that matches it was made under high pressure, and may be only metastable at normal pressure.", "A real form can lie above another if it is made at high pressure or temperature. DFT can also misrank two forms, as r²SCAN puts rutile above anatase, and hcp Co above bcc."], "caution": "Some of these results are doubtful; see the notes after them.", "structure": {"cell": {"a": 13.679, "b": 3.734, "c": 9.503, "beta": 94.74}, "sites": [["As", "4i", 0.1154, 0, 0.4328], ["As", "4i", 0.2955, 0, 0.8623], ["Se", "4i", 0.1309, 0, 0.9661], ["Se", "4i", 0.2728, 0, 0.3346], ["Se", "4i", 0.4665, 0, 0.7111]], "relaxed_in": "r²SCAN+rVV10", "starting_structure": "a measured one from the Crystallography Open Database"}, "values": {"host_band_gap_eV": 1.06, "stable_charges": [0], "transition_levels": [], "formation_energy_with_fermi_level_at_valence_band_top_eV": {"+3": 0.81, "+2": 0.9, "0": -0.09}, "formation_energy_with_fermi_level_in_mid_gap_eV": -0.09, "growth_for_these_energies": {"favours_the_defect": "most", "chemical_potentials_from_elements_at_0_K_eV": {"Cr": -1.89, "As": -0.04}, "in_equilibrium_with": ["solid CrAsSe₃ (structure by analogy)"]}, "unpaired_electrons": {"0": 3}}, "ground_state": {"method": "r²SCAN+rVV10", "program": "our DFT code", "energy_above_hull_meV_per_atom": 14, "magnetic_order": "none"}, "notes_on_the_results": {"notes": ["Charges from +3 to −1 were calculated, in a supercell of 50 atoms whose images lie 9.5 Å apart. There, at one mean-value k-point, away from Γ, VASP relaxed 64 defect structures with PBEsol, and then, with r²SCAN+rVV10, the best at each charge that the defect held. A relaxation stops, often at its first step in the second functional, once it is predicted to gain under 4 meV more in the first or 8 meV in the second, and that gain is counted. One that runs out of steps may have up to 50 meV left. The size correction (after Kumagai and Oba) uses a static permittivity of 13 to 99 by axis. Each of two sites of As had its own search through the charges. The numbers here are for the site As2, on which the defect costs least in r²SCAN+rVV10, to within 0.05 eV, at a charge of 0.", "Aligned by the mean electrostatic potential, HSE06's valence-band top lies 0.13 eV below r²SCAN+rVV10's, and its conduction-band bottom 0.18 eV above r²SCAN+rVV10's, whose gap is 0.75 eV with the supercell's settings. Unless it is said below, a deep level stays put while those edges move, so its depth changes by that edge's shift.", "With r²SCAN+rVV10, VASP also relaxed the states that are stable or nearly so in a larger supercell, of 100 atoms whose images lie 13.7 Å apart, and corrected them likewise. That changed their energies by +0.14 eV at 0. The results include those changes, while the structures and any other state's energy are the first cell's. Counting from the valence-band top, the first cell alone gave no level in the gap. A still larger cell might move the formation energy by up to as much again, either way.", "The defect is neutral at every Fermi level, with no level in the gap. No positive state was found to be stable in the gap (though the crossing (+3/0) lies only 0.30 eV inside the valence band).", "At a charge of 0, with three unpaired electrons and 87% of the atoms' spin on one Cr, it has 6 Se at 2.53 to 2.59 Å, where As had 6 Se at 2.53 to 2.84 Å.", "The levels on the other site are only for information, and are from r²SCAN+rVV10's energies in the first supercell, counted from HSE06's valence-band top. On As1 it costs 0.98 eV more in mid-gap, and has (0/−1) at 0.73 eV.", "These further numbers aren't settled. A state at a charge of +1 isn't counted, since some of the charge is in a band. If it is counted, then by r²SCAN+rVV10's own states, at +3, +2, +1, 0 and −1, (+1/0) lies 0.07 eV above the valence-band top. A carrier in a wide orbital is counted from its band edge there, and moves with it from r²SCAN to HSE06. The energy of so spread a hole depends on the cell. At its one k-point, the perfect crystal's highest filled level lies 0.13 eV below the valence-band top.", "With the Fermi level at the valence-band top, the formation energy is 2.93 eV at a charge of −1. By these runs that charge is never stable, and in a larger cell the defect may not keep it.", "When neutral it costs about nothing, so it mixes freely with the host.", "At a charge of +2, where it isn't stable, the last carriers may be the band's own, which only so small a cell holds near the defect. Only the nearest neighbours are listed, so longer bonds may be left out. An element's sites are numbered in the order in which the structure lists them.", "The remaining notes are on the crystal's structure and ground state.", "The crystal lies 14 meV per atom above another structure of this formula, a measured one (COD 9011471) in space group P2_1/c, whose strongest bonds, judged by their lengths, form layers.", "At its size, the gap in r²SCAN+rVV10 is typically 20 to 40% too narrow, by our tests, and can be under half the real one."]}, "run_times": {"this_property": ["Our DFT code, r²SCAN single point, 2 runs (10 atoms): 6 s (40 k-points) and 14 s (160 k-points) on 4 vCPUs (AMD EPYC).", "Our DFT code, r²SCAN single point with band energies, 2 runs (10 atoms, 108 k-points): 7 s (bands at 67 k-points) and 11 s (bands at 157 k-points) on 16 vCPUs (AMD EPYC).", "Our DFT code, r²SCAN single point with band energies, 5 runs (10 atoms): from 9 s (108 k-points, bands at 10 k-points) to 18 s (108 k-points, bands at 55 k-points) on 4 vCPUs (AMD EPYC), summing to 65 s.", "Our DFT code, HSE06 single point with band energies (10 atoms, 81 k-points, bands at 13 k-points): 4.7 min on 16 vCPUs (AMD EPYC).", "Our DFT code, r²SCAN DFPT Γ-point phonons, permittivity and Born charges with their ground state (10 atoms, 108 k-points, 450-point k-mesh for the density and further k-points of its own for the field's response): 3.0 min on 16 vCPUs (AMD EPYC).", "pydefect, finite-size charge corrections, 62 runs: 2 to 3 s each on 4 vCPUs, summing to 2.9 min.", "Its runs, timed or not, include those on the perfect crystal, and any on an element, but not those behind its hull of competing phases."]}}